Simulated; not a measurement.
{"formula": "ZrCl2", "space_group": "R3m", "property": "relaxed structure and ground state", "method": {"name": "SCAN", "program": "VASP 6.6.1", "in_general": "The crystal is relaxed with density functional theory in VASP, a plane-wave PAW code, using SCAN, a meta-GGA functional, with spin. DFT starts from a learned potential's guess (PET-MAD or PET-OMat) where that lies near the starting structure, and from the starting structure too where the guess goes far. A few collinear magnetic orders are tried wherever a moment survives, and the relaxation keeps the starting symmetry unless such an order lowers it. All this is at 0 K, for perfectly ordered crystals, without zero-point energy, spin–orbit coupling, a Hubbard U or long-range dispersion forces. VASP gives the energies, forces and stresses, and our own optimiser moves the atoms and the cell, with the stress corrected for the finite cutoff."}, "values": {"volume_Å3_per_atom": 22.1, "density_g_per_cm3": 4.06, "formation_energy_eV_per_atom": -1.979, "band_gap_eV": 1.04, "least_direct_gap_eV": 1.57, "magnetic_order": "none"}, "structure": {"cell": {"a": 3.398, "c": 19.883}, "sites": [["Zr", "3a", 0, 0, 0], ["Cl", "3a", 0, 0, 0.2472], ["Cl", "3a", 0, 0, 0.4195]], "relaxed_in": "SCAN", "starting_structure": "a measured one from the Crystallography Open Database", "before_relaxation": {"space_group": "R3m", "cell": {"a": 3.382, "c": 19.38}, "sites": [["Zr", "3a", 0, 0, 0], ["Cl", "3a", 0, 0, 0.246], ["Cl", "3a", 0, 0, 0.421]]}}, "measured": ["Measured at an unlisted temperature: a = 3.382 Å and c = 19.380 Å (Vestnik Moskovskogo Universiteta, Khimiya 14, 67, 1973; COD 1530902). The relaxed volume is 3.6% larger. In the measured cell, the relaxed fractional coordinates put every atom within 0.03 Å of its measured place."], "notes_on_the_results": {"notes": ["Relaxed ZrCl₂: space group R3m, 3 atoms in the primitive cell, 22.10 Å³ per atom, 4.06 g/cm³", "Neighbours: Zr has 6 Cl at 2.60 Å and 6 Zr at 3.40 Å [ZrCl₆ trigonal prism]. Cl1 has 3 Zr at 2.60 Å. Cl2 has 3 Zr at 2.60 Å.", "The strongest bonds, judged by their lengths, form layers, and the shortest contact between those is Cl–Cl at 3.76 Å.", "Formation energy: −1.979 eV per atom, from ω-Zr (space group P6/mmm; SCAN puts this form 15 meV per atom lower than hcp Zr) and Cl₂ molecules.", "Magnetism: no moments. No lower state came from starting with parallel or opposed spins.", "Band gap (SCAN): 1.04 eV, indirect, from a point near k = (0.34, 0.34, 0.15) to a point near k = (0.1, 0.13, 0.06). The least direct gap is 1.57 eV, at the zone-boundary point k = (0, 0, 1.5). Here k is in the reciprocal axes of the conventional cell."]}, "run_times": {"this_calculation": ["VASP, SCAN single point, 4 runs (light settings): from 14 s (3 atoms, 100 k-points) to 11 min (6 atoms, 50 k-points, spin-polarised) on 4 vCPUs (AMD EPYC), summing to 16 min.", "The learned potential PET-OMat, finite-difference Hessian to precondition DFT's relaxation, 2 runs (3 atoms): 11 to 15 s each on 4 vCPUs (AMD EPYC).", "VASP, SCAN relaxation, 2 runs (3 atoms): 48 s (81 k-points, 4 steps) and 94 s (432 k-points, 5 steps) on 4 vCPUs (AMD EPYC).", "VASP, SCAN single point with band energies (3 atoms, 196 k-points, bands at 135 k-points): 57 s on 4 vCPUs (AMD EPYC).", "Together these used 80 vCPU-minutes."]}}